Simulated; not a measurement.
{"series": "XPS lines: Impurities in place of the oxide's cation at interface 2, in a stack of orthorhombic Hf₀.₅Zr₀.₅O₂ between TiN(111) electrodes with 5.6 more O per nm², by the element", "what_changes": "the element. The atom with the hole differs too, as each member says", "about": "These values are gathered from the members' own records, and the series may have further members that aren't given here. A pair of members is compared in the methods that have both. The methods disagree on it if two put it in opposite orders, each by more than any stated margin, and it's otherwise too close to tell if one is within that margin. Signs are counted likewise. A percentage is null where the mean size is within the margin. Agreement between methods doesn't show that they're right.", "quantities": [{"quantity": "the change that the defect makes in an atom's O 1s binding energy, in eV", "methods_and_checks": ["XPS binding energies by ΔSCF in VASP 6.6.1, with plane waves to 420 eV and PAW potentials, in the meta-GGA r²SCAN, the meta-GGA LAK and the GGA PBEsol, each self-consistent. A binding energy is the total energy with one core electron taken from one atom, less the ground state's, with the atoms held. The valence electrons relax about the hole. The hole is spherical and has no spin, and the other core electrons are frozen, so there are no multiplets, spin–orbit splittings, satellites or widths. The structures were relaxed beforehand in our DFT code's r²SCAN. The runs have the one k-point (¼, ¼, 0), 0.2 eV of Gaussian smearing and no spin. The electron goes to the Fermi level, so the cell stays neutral. The hole's periodic images are removed by this study's own model of a Gaussian charge between grounded plates, with the oxide's calculated optical permittivity. The metal's electrons screen the hole, partly on its own atom, whose gain is counted in the bands within about 1 eV of the Fermi level. Holes are made only in the metal and within about 5.5 Å of it, since in so small a cell a further one and its images can pull the oxide's conduction band down to the Fermi level. The defect has the lowest form that a search found near its site, from starts that were built by rule or proposed by learned potentials. It's named as it was built, and its bonds show what it became. Only a few of the added and near atoms have a hole. Most near ones were picked for a bond to an added atom or for the largest change of their potential in our DFT code, so they aren't typical. The Fermi level sets its charge. Its own images are removed by that model too, with the static permittivity and a charge that is fitted to the far atoms' levels. Each binding energy is calculated as a difference from the same line in a gas, and put on an absolute scale by the measured O 1s at 539.9 eV in H₂O (as given in Huang, J. Chem. Theory Comput., 20, 7990, 2024). A shift uses no measured value. Against measurements, this study's HSE06 values (r²SCAN's at metals) were off on average by 0.32 eV (28.4%) in 55 shifts of atoms at interfaces or defects (with the right sign in 50 of the 51 of 0.3 eV or more), 0.33 eV (12.1%) in 16 shifts between layers (with the right sign in 16 of the 16 of 0.3 eV or more) and 0.42 eV (42% of a typical shift of 1 eV) in 38 lines counted from another element's or from a metal's Fermi level. Our marks are 25% with nine right signs in ten for each of the first two groups, and 0.5 eV for the third. By those, the first misses. Without GeO₂'s values, whose miss led us to change Ge's PAW file, the first group was 0.29 eV (26.6%) off, and the first misses. 49 more measured values have no calculated one. A measured peak's assignment to a bonding is itself often inferred, and some were measured on another shell, as Ga's and Ge's 3d. Of the shifts in the first two groups, O's 12 were 0.50 eV (32.1%) off. As a test of the frozen core, HSE06's shifts between gas molecules were set against all-electron ΔSCF in PySCF: O 1s was, on average over 15 shifts, 0.02 eV (1%) off. Each value is one atom's, in one small model, and atoms of one bonding differ by a few tenths of an eV in a glass. The core is frozen but for the hole."], "members": [{"member": "Al in place of Zr (built at Zr342), 3.1 Å into the orthorhombic Hf₀.₅Zr₀.₅O₂ from the electrode's outer plane at interface 2: O319, 2.9 Å from the defect's centre, with bonds to two Hf and one Zr", "r²SCAN": -0.5, "LAK": -0.47, "PBEsol": -0.47}, {"member": "Al in place of Zr (built at Zr342), 3.1 Å into the orthorhombic Hf₀.₅Zr₀.₅O₂ from the electrode's outer plane at interface 2: O330, bonded to the added Al, with bonds to one Al, one Hf and one Zr", "r²SCAN": 0.0, "LAK": 0.04, "PBEsol": -0.02}, {"member": "La in place of Zr (built at Zr342), 2.9 Å into the orthorhombic Hf₀.₅Zr₀.₅O₂ from the electrode's outer plane at interface 2: O316, bonded to the added La, with bonds to two Hf, one La and one Zr", "r²SCAN": -0.36, "LAK": -0.36, "PBEsol": -0.33}, {"member": "La in place of Zr (built at Zr342), 2.9 Å into the orthorhombic Hf₀.₅Zr₀.₅O₂ from the electrode's outer plane at interface 2: O330, bonded to the added La, with bonds to two Hf, one La and one Zr", "r²SCAN": -0.32, "LAK": -0.32, "PBEsol": -0.29}, {"member": "Si in place of Zr (built at Zr342), 3.2 Å into the orthorhombic Hf₀.₅Zr₀.₅O₂ from the electrode's outer plane at interface 2: O319, 3.1 Å from the defect's centre, with bonds to two Hf and one Zr", "r²SCAN": -0.55, "LAK": -0.52, "PBEsol": -0.52}, {"member": "Si in place of Zr (built at Zr342), 3.2 Å into the orthorhombic Hf₀.₅Zr₀.₅O₂ from the electrode's outer plane at interface 2: O329, bonded to the added Si, with bonds to one Hf, one Si and one Zr", "r²SCAN": 1.13, "LAK": 1.19, "PBEsol": 1.06}], "agreement": {"margin": 0.1, "all methods": {"on_each_member's_sign": {"agree": 5, "disagree": 0, "too_close_to_tell": 1}, "on_each_pair's_order": {"agree": 13, "disagree": 0, "too_close_to_tell": 2}}, "LAK against r²SCAN": {"on_each_member's_sign": {"agree": 5, "disagree": 0, "too_close_to_tell": 1}, "on_each_pair's_order": {"agree": 13, "disagree": 0, "too_close_to_tell": 2}, "mean_difference": 0.0267, "mean_absolute_difference_as_percent_of_the_mean_size": 5.6, "mean_absolute_difference_in_changes_between_members_as_percent_of_their_mean_size": 4.2}, "PBEsol against r²SCAN": {"on_each_member's_sign": {"agree": 5, "disagree": 0, "too_close_to_tell": 1}, "on_each_pair's_order": {"agree": 13, "disagree": 0, "too_close_to_tell": 2}, "mean_difference": 0.005, "mean_absolute_difference_as_percent_of_the_mean_size": 7.3, "mean_absolute_difference_in_changes_between_members_as_percent_of_their_mean_size": 6.5}}}]}